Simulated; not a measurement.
{"material": "amorphous Si₃N₄ on GaN", "family": "amorphous insulators on GaN and silicon carbide", "design": {"channel": "GaN", "host": "Si", "guest": null, "share": 0.4, "nitrogen": 1}, "what": "one periodic stack of amorphous Si₃N₄ and GaN(0001), with two interfaces", "formula": "Ga120H18N206Si60", "method": "Quenched from the melt with the learned potential PET-MAD, and partly relaxed in r²SCAN with the channel's inner planes held. The barriers use this stack's line-up, HSE06 edges for the channel, and dielectric-dependent PBE0 edges for the vibrating glass. The channel is two mirrored halves, whose backs are capped with hydrogen and face each other across a gap.", "check_against_measurements": {"summary": "Barriers for holes were compared with 18 photoemission values from three groups, mostly of simple oxides on GaN. A change of insulator within one group's values was 0.63 eV off, against 1.03 eV for predicting no change, but among the metal oxides alone it was hardly better than predicting no change. Barriers for electrons failed the same check (1.6 eV off, no better than no change), and oxynitrides, the interface's own dipole and the other properties are unchecked.", "properties": {"barrier for holes": {"bar": "missed, with an error in a change of 0.63 eV, where 0.5 was allowed and predicting no change gives 1.03", "least_change_taken_as_resolved": "0.65 eV"}}, "failed": {"barrier for electrons": "an error in a change of 1.63 eV, against a bar of 0.50 and 1.60 for predicting no change"}}, "known_limit": "Against 12 measured cases on GaN and SiC, ten of this method's conduction edges were within about 0.8 eV, as often high as low. MgO's was about 3 eV too low, and that of an oxide of Al and Ti 1.5 eV too high. So a change in the barrier for electrons between insulators was no better than predicting none.", "caveats": ["By our own rule, a cell is partly crystallised if its cations' strongest Bragg peak is over half a perfect crystal's. Glassy ones have 0.15 to 0.4 of it, and some lie between.", "The hybrid's gaps of these glasses can miss those of real films by about 2 eV either way. Silica's is 9.9 eV against a measured 8.9 (Afanas'ev and Stesmans, 2000), and MgO's barriers on GaN are 2.3 eV for holes and 0.1 for electrons, against a measured 1.2 and 2.8 (Supardan and colleagues, 2019)."], "against_photoemission": "In this design's mean, the barrier for holes is 0.41 eV above one group's measured value.", "quench_ps": 13.8, "partly_crystallised": false, "strongest_bragg_peak_of_the_cations": 0.138, "barriers_ev": {"electrons": 1.739, "holes": -0.238}, "r2scan_gap_at_one_k_point_ev": 1.208, "largest_force_left_ev_angstrom": 0.099, "structure_from_learned_potential": {"lattice_angstrom": [[9.567, 5.524, 0.0], [-9.567, 5.524, 0.0], [0.0, 0.0, 45.781]], "sites_fractional": [["Ga", 0.0023, 0.5266, 0.6162], ["Ga", 0.175, 0.8517, 0.6175], ["Ga", 0.0096, 0.025, 0.6101], ["Ga", 0.1715, 0.3393, 0.6106], ["Ga", 0.3387, 0.6743, 0.6124], ["Ga", 0.3612, 0.1824, 0.6142], ["Ga", 0.5051, 0.5161, 0.6133], ["Ga", 0.6808, 0.8524, 0.608], ["Ga", 0.5028, 0.9985, 0.6143], ["Ga", 0.6798, 0.3523, 0.613], ["Ga", 0.829, 0.6834, 0.6121], ["Ga", 0.8501, 0.1736, 0.6142], ["N", 0.1747, 0.684, 0.6007], ["N", 0.3426, 0.0095, 0.5995], ["N", 0.1871, 0.1808, 0.5994], ["N", 0.3326, 0.5059, 0.5985], ["N", 0.5051, 0.8362, 0.5967], ["N", 0.5131, 0.3527, 0.5982], ["N", 0.6661, 0.6788, 0.5962], ["N", 0.8435, 0.0155, 0.5945], ["N", 0.676, 0.1735, 0.6026], ["N", 0.8413, 0.5193, 0.5977], ["N", 0.0071, 0.8504, 0.6018], ["N", 0.007, 0.3514, 0.6018], ["Ga", 0.1673, 0.6691, 0.5573], ["Ga", 0.3342, 0.0005, 0.5569], ["Ga", 0.1706, 0.1685, 0.5558], ["Ga", 0.3343, 0.5014, 0.5556], ["Ga", 0.5, 0.8334, 0.555], ["Ga", 0.5017, 0.336, 0.5562], ["Ga", 0.6664, 0.667, 0.5548], ["Ga", 0.8339, 0.0015, 0.5535], ["Ga", 0.6675, 0.1669, 0.5576], ["Ga", 0.8344, 0.5021, 0.556], ["Ga", 0.0016, 0.8347, 0.5571], ["Ga", 0.0, 0.3362, 0.5569], ["N", 0.0, 0.5, 0.5422], ["N", 0.1667, 0.8333, 0.5422], ["N", 0.0, 0.0, 0.5422], ["N", 0.1667, 0.3333, 0.5422], ["N", 0.3333, 0.6667, 0.5422], ["N", 0.3333, 0.1667, 0.5422], ["N", 0.5, 0.5, 0.5422], ["N", 0.6667, 0.8333, 0.5422], ["N", 0.5, 0.0, 0.5422], ["N", 0.6667, 0.3333, 0.5422], ["N", 0.8333, 0.6667, 0.5422], ["N", 0.8333, 0.1667, 0.5422], ["Ga", 0.0, 0.5, 0.4994], ["Ga", 0.1667, 0.8333, 0.4994], ["Ga", 0.0, 0.0, 0.4994], ["Ga", 0.1667, 0.3333, 0.4994], ["Ga", 0.3333, 0.6667, 0.4994], ["Ga", 0.3333, 0.1667, 0.4994], ["Ga", 0.5, 0.5, 0.4994], ["Ga", 0.6667, 0.8333, 0.4994], ["Ga", 0.5, 0.0, 0.4994], ["Ga", 0.6667, 0.3333, 0.4994], ["Ga", 0.8333, 0.6667, 0.4994], ["Ga", 0.8333, 0.1667, 0.4994], ["N", 0.1667, 0.6667, 0.4854], ["N", 0.3333, 1.0, 0.4854], ["N", 0.1667, 0.1667, 0.4854], ["N", 0.3333, 0.5, 0.4854], ["N", 0.5, 0.8333, 0.4854], ["N", 0.5, 0.3333, 0.4854], ["N", 0.6667, 0.6667, 0.4854], ["N", 0.8333, 1.0, 0.4854], ["N", 0.6667, 0.1667, 0.4854], ["N", 0.8333, 0.5, 0.4854], ["N", 0.0, 0.8333, 0.4854], ["N", 1.0, 0.3333, 0.4854], ["Ga", 0.1667, 0.6667, 0.4427], ["Ga", 0.3333, 1.0, 0.4427], ["Ga", 0.1667, 0.1667, 0.4427], ["Ga", 0.3333, 0.5, 0.4427], ["Ga", 0.5, 0.8333, 0.4427], ["Ga", 0.5, 0.3333, 0.4427], ["Ga", 0.6667, 0.6667, 0.4427], ["Ga", 0.8333, 1.0, 0.4427], ["Ga", 0.6667, 0.1667, 0.4427], ["Ga", 0.8333, 0.5, 0.4427], ["Ga", 0.0, 0.8333, 0.4427], ["Ga", 1.0, 0.3333, 0.4427], ["N", 0.0, 0.5, 0.4287], ["N", 0.1667, 0.8333, 0.4287], ["N", 0.0, 0.0, 0.4287], ["N", 0.1667, 0.3333, 0.4287], ["N", 0.3333, 0.6667, 0.4287], ["N", 0.3333, 0.1667, 0.4287], ["N", 0.5, 0.5, 0.4287], ["N", 0.6667, 0.8333, 0.4287], ["N", 0.5, 0.0, 0.4287], ["N", 0.6667, 0.3333, 0.4287], ["N", 0.8333, 0.6667, 0.4287], ["N", 0.8333, 0.1667, 0.4287], ["Ga", 0.0, 0.5, 0.3859], ["Ga", 0.1667, 0.8333, 0.3859], ["Ga", 0.0, 0.0, 0.3859], ["Ga", 0.1667, 0.3333, 0.3859], ["Ga", 0.3333, 0.6667, 0.3859], ["Ga", 0.3333, 0.1667, 0.3859], ["Ga", 0.5, 0.5, 0.3859], ["Ga", 0.6667, 0.8333, 0.3859], ["Ga", 0.5, 0.0, 0.3859], ["Ga", 0.6667, 0.3333, 0.3859], ["Ga", 0.8333, 0.6667, 0.3859], ["Ga", 0.8333, 0.1667, 0.3859], ["N", 0.1667, 0.6667, 0.372], ["N", 0.3333, 1.0, 0.372], ["N", 0.1667, 0.1667, 0.372], ["N", 0.3333, 0.5, 0.372], ["N", 0.5, 0.8333, 0.372], ["N", 0.5, 0.3333, 0.372], ["N", 0.6667, 0.6667, 0.372], ["N", 0.8333, 1.0, 0.372], ["N", 0.6667, 0.1667, 0.372], ["N", 0.8333, 0.5, 0.372], ["N", 0.0, 0.8333, 0.372], ["N", 1.0, 0.3333, 0.372], ["H", 0.3333, 1.0, 0.3497], ["H", 0.1667, 0.1667, 0.3497], ["H", 0.3333, 0.5, 0.3497], ["H", 0.5, 0.8333, 0.3497], ["H", 0.6667, 0.6667, 0.3497], ["H", 0.6667, 0.1667, 0.3497], ["H", 0.8333, 0.5, 0.3497], ["H", 0.0, 0.8333, 0.3497], ["H", 1.0, 0.3333, 0.3497], ["Ga", 0.006, 0.5, 0.9972], ["Ga", 0.1693, 0.8324, 0.0013], ["Ga", 0.998, 0.9896, 0.9989], ["Ga", 0.1681, 0.3297, 0.9993], ["Ga", 0.3382, 0.6655, 0.0004], ["Ga", 0.3291, 0.1642, 0.0026], ["Ga", 0.4944, 0.4983, 0.9993], ["Ga", 0.6719, 0.8272, 0.9988], ["Ga", 0.5034, 0.9953, 0.0009], ["Ga", 0.6586, 0.3266, 0.9973], ["Ga", 0.8341, 0.6631, 0.0005], ["Ga", 0.8374, 0.1701, 0.9994], ["N", 0.1687, 0.6648, 0.0141], ["N", 0.3371, 0.9986, 0.0143], ["N", 0.1594, 0.1611, 0.0148], ["N", 0.3296, 0.4957, 0.0141], ["N", 0.5056, 0.8305, 0.0147], ["N", 0.4991, 0.334, 0.014], ["N", 0.6657, 0.66, 0.0146], ["N", 0.835, 0.9992, 0.0123], ["N", 0.6674, 0.1653, 0.0138], ["N", 0.8332, 0.4921, 0.0113], ["N", 0.0014, 0.8284, 0.0151], ["N", 0.0046, 0.3347, 0.0135], ["Ga", 0.1665, 0.6657, 0.0566], ["Ga", 0.334, 0.9995, 0.0571], ["Ga", 0.1649, 0.166, 0.057], ["Ga", 0.3329, 0.4992, 0.0567], ["Ga", 0.5012, 0.8329, 0.0568], ["Ga", 0.5012, 0.3345, 0.0565], ["Ga", 0.6663, 0.6659, 0.0567], ["Ga", 0.8334, 0.9998, 0.0558], ["Ga", 0.667, 0.167, 0.0564], ["Ga", 0.8335, 0.4983, 0.0554], ["Ga", 0.0001, 0.8331, 0.0572], ["Ga", 0.001, 0.334, 0.0562], ["N", 0.0, 0.5, 0.0707], ["N", 0.1667, 0.8333, 0.0707], ["N", 0.0, 0.0, 0.0707], ["N", 0.1667, 0.3333, 0.0707], ["N", 0.3333, 0.6667, 0.0707], ["N", 0.3333, 0.1667, 0.0707], ["N", 0.5, 0.5, 0.0707], ["N", 0.6667, 0.8333, 0.0707], ["N", 0.5, 0.0, 0.0707], ["N", 0.6667, 0.3333, 0.0707], ["N", 0.8333, 0.6667, 0.0707], ["N", 0.8333, 0.1667, 0.0707], ["Ga", 0.0, 0.5, 0.1135], ["Ga", 0.1667, 0.8333, 0.1135], ["Ga", 0.0, 0.0, 0.1135], ["Ga", 0.1667, 0.3333, 0.1135], ["Ga", 0.3333, 0.6667, 0.1135], ["Ga", 0.3333, 0.1667, 0.1135], ["Ga", 0.5, 0.5, 0.1135], ["Ga", 0.6667, 0.8333, 0.1135], ["Ga", 0.5, 0.0, 0.1135], ["Ga", 0.6667, 0.3333, 0.1135], ["Ga", 0.8333, 0.6667, 0.1135], ["Ga", 0.8333, 0.1667, 0.1135], ["N", 0.1667, 0.6667, 0.1274], ["N", 0.3333, 1.0, 0.1274], ["N", 0.1667, 0.1667, 0.1274], ["N", 0.3333, 0.5, 0.1274], ["N", 0.5, 0.8333, 0.1274], ["N", 0.5, 0.3333, 0.1274], ["N", 0.6667, 0.6667, 0.1274], ["N", 0.8333, 1.0, 0.1274], ["N", 0.6667, 0.1667, 0.1274], ["N", 0.8333, 0.5, 0.1274], ["N", 0.0, 0.8333, 0.1274], ["N", 1.0, 0.3333, 0.1274], ["Ga", 0.1667, 0.6667, 0.1702], ["Ga", 0.3333, 1.0, 0.1702], ["Ga", 0.1667, 0.1667, 0.1702], ["Ga", 0.3333, 0.5, 0.1702], ["Ga", 0.5, 0.8333, 0.1702], ["Ga", 0.5, 0.3333, 0.1702], ["Ga", 0.6667, 0.6667, 0.1702], ["Ga", 0.8333, 1.0, 0.1702], ["Ga", 0.6667, 0.1667, 0.1702], ["Ga", 0.8333, 0.5, 0.1702], ["Ga", 0.0, 0.8333, 0.1702], ["Ga", 1.0, 0.3333, 0.1702], ["N", 0.0, 0.5, 0.1842], ["N", 0.1667, 0.8333, 0.1842], ["N", 0.0, 0.0, 0.1842], ["N", 0.1667, 0.3333, 0.1842], ["N", 0.3333, 0.6667, 0.1842], ["N", 0.3333, 0.1667, 0.1842], ["N", 0.5, 0.5, 0.1842], ["N", 0.6667, 0.8333, 0.1842], ["N", 0.5, 0.0, 0.1842], ["N", 0.6667, 0.3333, 0.1842], ["N", 0.8333, 0.6667, 0.1842], ["N", 0.8333, 0.1667, 0.1842], ["Ga", 0.0, 0.5, 0.2269], ["Ga", 0.1667, 0.8333, 0.2269], ["Ga", 0.0, 0.0, 0.2269], ["Ga", 0.1667, 0.3333, 0.2269], ["Ga", 0.3333, 0.6667, 0.2269], ["Ga", 0.3333, 0.1667, 0.2269], ["Ga", 0.5, 0.5, 0.2269], ["Ga", 0.6667, 0.8333, 0.2269], ["Ga", 0.5, 0.0, 0.2269], ["Ga", 0.6667, 0.3333, 0.2269], ["Ga", 0.8333, 0.6667, 0.2269], ["Ga", 0.8333, 0.1667, 0.2269], ["N", 0.1667, 0.6667, 0.2409], ["N", 0.3333, 1.0, 0.2409], ["N", 0.1667, 0.1667, 0.2409], ["N", 0.3333, 0.5, 0.2409], ["N", 0.5, 0.8333, 0.2409], ["N", 0.5, 0.3333, 0.2409], ["N", 0.6667, 0.6667, 0.2409], ["N", 0.8333, 1.0, 0.2409], ["N", 0.6667, 0.1667, 0.2409], ["N", 0.8333, 0.5, 0.2409], ["N", 0.0, 0.8333, 0.2409], ["N", 1.0, 0.3333, 0.2409], ["H", 0.3333, 1.0, 0.2632], ["H", 0.1667, 0.1667, 0.2632], ["H", 0.3333, 0.5, 0.2632], ["H", 0.5, 0.8333, 0.2632], ["H", 0.6667, 0.6667, 0.2632], ["H", 0.6667, 0.1667, 0.2632], ["H", 0.8333, 0.5, 0.2632], ["H", 0.0, 0.8333, 0.2632], ["H", 1.0, 0.3333, 0.2632], ["N", 0.2841, 0.0485, 0.762], ["Si", 0.1366, 0.0732, 0.8763], ["Si", 0.1394, 0.2881, 0.8923], ["N", 0.2886, 0.4623, 0.8974], ["Si", 0.9985, 0.7774, 0.8673], ["Si", 0.4274, 0.8816, 0.835], ["Si", 0.2707, 0.4584, 0.7459], ["N", 0.4805, 0.3855, 0.6929], ["N", 0.2831, 0.066, 0.8643], ["N", 0.8164, 0.0468, 0.7601], ["N", 0.842, 0.2192, 0.9587], ["N", 0.2721, 0.7832, 0.9141], ["Si", 0.794, 0.2584, 0.6987], ["N", 0.8701, 0.5041, 0.7562], ["N", 0.0107, 0.3215, 0.905], ["N", 0.7048, 0.3978, 0.6528], ["Si", 0.9065, 0.992, 0.6692], ["N", 0.3724, 0.725, 0.8593], ["Si", 0.6653, 0.6445, 0.9463], ["N", 0.1279, 0.4483, 0.7607], ["N", 0.5312, 0.4953, 0.8637], ["Si", 0.9728, 0.4155, 0.8809], ["Si", 0.8581, 0.355, 0.821], ["Si", 0.2044, 0.7584, 0.7288], ["N", 0.8303, 0.3058, 0.8557], ["N", 0.7063, 0.1093, 0.681], ["Si", 0.0686, 0.5375, 0.6792], ["Si", 0.2396, 0.1424, 0.7385], ["Si", 0.5461, 0.42, 0.8939], ["Si", 0.9107, 0.1441, 0.7965], ["N", 0.2202, 0.8783, 0.6594], ["N", 0.0889, 0.5776, 0.7166], ["N", 0.1288, 0.2093, 0.859], ["N", 0.833, 0.8589, 0.7288], ["N", 0.0599, 0.5091, 0.9547], ["N", 0.1388, 0.1465, 0.9094], ["Si", 0.4025, 0.9961, 0.7721], ["N", 0.491, 0.5199, 0.9576], ["N", 0.5172, 0.8417, 0.8082], ["Si", 0.5735, 0.3165, 0.6761], ["N", 0.8366, 0.0037, 0.8187], ["N", 0.8593, 0.2776, 0.7339], ["Si", 0.9441, 0.6235, 0.7836], ["Si", 0.8201, 0.5631, 0.6666], ["N", 0.1111, 0.508, 0.8586], ["N", 0.3861, 0.5556, 0.7753], ["N", 0.2285, 0.6295, 0.8059], ["N", 0.6855, 0.1524, 0.9085], ["N", 0.6077, 0.5126, 0.7469], ["Si", 0.8333, 0.5946, 0.8997], ["Si", 0.1154, 0.6304, 0.8326], ["N", 0.8287, 0.6323, 0.8622], ["N", 0.3762, 0.5549, 0.7136], ["Si", 0.925, 0.7883, 0.7105], ["Si", 0.0414, 0.2492, 0.6749], ["Si", 0.4422, 0.4217, 0.8321], ["N", 0.3073, 0.3249, 0.74], ["Si", 0.1547, 0.9391, 0.6863], ["Si", 0.392, 0.7349, 0.7807], ["N", 0.4153, 0.3306, 0.9174], ["Si", 0.3303, 0.925, 0.938], ["N", 0.6937, 0.7586, 0.7833], ["Si", 0.8467, 0.9414, 0.8547], ["Si", 0.7356, 0.1636, 0.7602], ["Si", 0.7236, 0.2916, 0.886], ["Si", 0.577, 0.5834, 0.7797], ["N", 0.9822, 0.8936, 0.6782], ["Si", 0.462, 0.7484, 0.7164], ["N", 0.5176, 0.9796, 0.9575], ["N", 0.9478, 0.5272, 0.8129], ["N", 0.4162, 0.2129, 0.6541], ["N", 0.8554, 0.4495, 0.9002], ["Si", 0.2979, 0.0739, 0.8262], ["N", 0.5356, 0.8005, 0.7489], ["N", 0.304, 0.1679, 0.9625], ["N", 0.0744, 0.0653, 0.7532], ["N", 0.8222, 0.6114, 0.7036], ["Si", 0.6439, 0.716, 0.6637], ["N", 0.0872, 0.2713, 0.8027], ["N", 0.0224, 0.9746, 0.957], ["Si", 0.2135, 0.4654, 0.8], ["N", 0.5672, 0.2792, 0.8804], ["N", 0.9617, 0.11, 0.6992], ["N", 0.7614, 0.6654, 0.6516], ["N", 0.9817, 0.5881, 0.6557], ["N", 0.9797, 0.7516, 0.908], ["N", 0.6023, 0.2657, 0.9565], ["N", 0.5961, 0.5241, 0.8124], ["Si", 0.6823, 0.6183, 0.8461], ["N", 0.704, 0.7799, 0.8442], ["Si", 0.3527, 0.4322, 0.9331], ["N", 0.103, 0.8317, 0.717], ["N", 0.242, 0.111, 0.7007], ["N", 0.8333, 0.6881, 0.9597], ["Si", 0.4311, 0.1025, 0.8826], ["N", 0.8069, 0.0251, 0.8787], ["N", 0.3789, 0.9847, 0.8126], ["N", 0.3524, 0.6938, 0.9587], ["N", 0.4815, 0.9804, 0.8689], ["N", 0.4784, 0.9025, 0.6509], ["N", 0.3891, 0.0732, 0.9188], ["N", 0.5671, 0.0942, 0.7606], ["Si", 0.7082, 0.854, 0.7532], ["Si", 0.9352, 0.0406, 0.7337], ["Si", 0.1499, 0.1365, 0.9463], ["N", 0.9724, 0.3552, 0.6795], ["N", 0.1669, 0.8164, 0.9583], ["Si", 0.1747, 0.2085, 0.8233], ["N", 0.9897, 0.9271, 0.8647], ["N", 0.9783, 0.1325, 0.6446], ["N", 0.1361, 0.0389, 0.8123], ["N", 0.3055, 0.8115, 0.7615], ["Si", 0.9903, 0.8121, 0.9439], ["N", 0.3129, 0.4675, 0.8319], ["N", 0.6545, 0.7965, 0.957], ["Si", 0.6722, 0.1631, 0.9458], ["Si", 0.1102, 0.9639, 0.7785], ["N", 0.1587, 0.3084, 0.9541], ["N", 0.3531, 0.2547, 0.8206], ["N", 0.3475, 0.8058, 0.7056], ["Si", 0.2865, 0.5443, 0.863], ["Si", 0.4428, 0.2228, 0.9406], ["Si", 0.7438, 0.4828, 0.7298], ["N", 0.5435, 0.8503, 0.9097], ["Si", 0.3358, 0.5263, 0.673], ["Si", 0.6678, 0.0032, 0.8936], ["Si", 0.5204, 0.8202, 0.9468], ["Si", 0.1974, 0.6707, 0.9452], ["Si", 0.0068, 0.3389, 0.9429], ["N", 0.2269, 0.3416, 0.6687], ["N", 0.6762, 0.5605, 0.9137], ["Si", 0.4646, 0.4462, 0.7246], ["N", 0.2431, 0.6122, 0.6624], ["N", 0.8229, 0.2392, 0.7942], ["N", 0.7373, 0.8936, 0.6507], ["Si", 0.9897, 0.4466, 0.7426], ["N", 0.6844, 0.3323, 0.7068], ["N", 0.1201, 0.7665, 0.8481], ["N", 0.012, 0.7876, 0.779], ["Si", 0.6266, 0.946, 0.6709], ["Si", 0.6775, 0.8465, 0.813], ["Si", 0.401, 0.8185, 0.8898], ["N", 0.4827, 0.5883, 0.6511], ["Si", 0.3252, 0.8117, 0.6688], ["Si", 0.3249, 0.2535, 0.6781], ["N", 0.5869, 0.793, 0.6909]]}, "structure_after_r2scan": {"lattice_angstrom": [[9.567, 5.524, 0.0], [-9.567, 5.524, 0.0], [0.0, 0.0, 45.781]], "sites_fractional": [["Ga", 0.9979, 0.523, 0.6167], ["Ga", 0.1703, 0.8479, 0.6177], ["Ga", 0.0053, 0.0228, 0.611], ["Ga", 0.1696, 0.3389, 0.6107], ["Ga", 0.3381, 0.6747, 0.6123], ["Ga", 0.3553, 0.1784, 0.6143], ["Ga", 0.5007, 0.5117, 0.6137], ["Ga", 0.6772, 0.8486, 0.6083], ["Ga", 0.4971, 0.9938, 0.6146], ["Ga", 0.6747, 0.348, 0.6134], ["Ga", 0.8244, 0.6791, 0.6129], ["Ga", 0.8452, 0.1692, 0.6147], ["N", 0.1712, 0.6805, 0.6009], ["N", 0.3381, 0.0057, 0.5996], ["N", 0.1824, 0.1784, 0.5996], ["N", 0.3304, 0.5052, 0.5984], ["N", 0.5042, 0.8358, 0.5965], ["N", 0.5083, 0.3487, 0.5984], ["N", 0.6621, 0.6752, 0.5964], ["N", 0.8396, 0.0117, 0.5947], ["N", 0.671, 0.1693, 0.6027], ["N", 0.8371, 0.5159, 0.598], ["N", 0.0025, 0.8474, 0.602], ["N", 0.0031, 0.3476, 0.6022], ["Ga", 0.1667, 0.6687, 0.5575], ["Ga", 0.3338, 0.0001, 0.557], ["Ga", 0.1699, 0.1681, 0.5561], ["Ga", 0.3339, 0.5013, 0.5557], ["Ga", 0.5003, 0.8336, 0.555], ["Ga", 0.5012, 0.3356, 0.5564], ["Ga", 0.6658, 0.6667, 0.5551], ["Ga", 0.8336, 0.0012, 0.5538], ["Ga", 0.6669, 0.1662, 0.5578], ["Ga", 0.8338, 0.5019, 0.5563], ["Ga", 0.0008, 0.8345, 0.5574], ["Ga", 0.9994, 0.3357, 0.5571], ["N", 0.0, 0.5, 0.5422], ["N", 0.1667, 0.8333, 0.5422], ["N", 0.0, 0.0, 0.5422], ["N", 0.1667, 0.3333, 0.5422], ["N", 0.3333, 0.6667, 0.5422], ["N", 0.3333, 0.1667, 0.5422], ["N", 0.5, 0.5, 0.5422], ["N", 0.6667, 0.8333, 0.5422], ["N", 0.5, 0.0, 0.5422], ["N", 0.6667, 0.3333, 0.5422], ["N", 0.8333, 0.6667, 0.5422], ["N", 0.8333, 0.1667, 0.5422], ["Ga", 0.0, 0.5, 0.4994], ["Ga", 0.1667, 0.8333, 0.4994], ["Ga", 0.0, 0.0, 0.4994], ["Ga", 0.1667, 0.3333, 0.4994], ["Ga", 0.3333, 0.6667, 0.4994], ["Ga", 0.3333, 0.1667, 0.4994], ["Ga", 0.5, 0.5, 0.4994], ["Ga", 0.6667, 0.8333, 0.4994], ["Ga", 0.5, 0.0, 0.4994], ["Ga", 0.6667, 0.3333, 0.4994], ["Ga", 0.8333, 0.6667, 0.4994], ["Ga", 0.8333, 0.1667, 0.4994], ["N", 0.1667, 0.6667, 0.4854], ["N", 0.3333, 1.0, 0.4854], ["N", 0.1667, 0.1667, 0.4854], ["N", 0.3333, 0.5, 0.4854], ["N", 0.5, 0.8333, 0.4854], ["N", 0.5, 0.3333, 0.4854], ["N", 0.6667, 0.6667, 0.4854], ["N", 0.8333, 1.0, 0.4854], ["N", 0.6667, 0.1667, 0.4854], ["N", 0.8333, 0.5, 0.4854], ["N", 0.0, 0.8333, 0.4854], ["N", 1.0, 0.3333, 0.4854], ["Ga", 0.1667, 0.6667, 0.4427], ["Ga", 0.3333, 1.0, 0.4427], ["Ga", 0.1667, 0.1667, 0.4427], ["Ga", 0.3333, 0.5, 0.4427], ["Ga", 0.5, 0.8333, 0.4427], ["Ga", 0.5, 0.3333, 0.4427], ["Ga", 0.6667, 0.6667, 0.4427], ["Ga", 0.8333, 1.0, 0.4427], ["Ga", 0.6667, 0.1667, 0.4427], ["Ga", 0.8333, 0.5, 0.4427], ["Ga", 0.0, 0.8333, 0.4427], ["Ga", 1.0, 0.3333, 0.4427], ["N", 0.0, 0.5, 0.4287], ["N", 0.1667, 0.8333, 0.4287], ["N", 0.0, 0.0, 0.4287], ["N", 0.1667, 0.3333, 0.4287], ["N", 0.3333, 0.6667, 0.4287], ["N", 0.3333, 0.1667, 0.4287], ["N", 0.5, 0.5, 0.4287], ["N", 0.6667, 0.8333, 0.4287], ["N", 0.5, 0.0, 0.4287], ["N", 0.6667, 0.3333, 0.4287], ["N", 0.8333, 0.6667, 0.4287], ["N", 0.8333, 0.1667, 0.4287], ["Ga", 0.0, 0.5, 0.3859], ["Ga", 0.1667, 0.8333, 0.3859], ["Ga", 0.0, 0.0, 0.3859], ["Ga", 0.1667, 0.3333, 0.3859], ["Ga", 0.3333, 0.6667, 0.3859], ["Ga", 0.3333, 0.1667, 0.3859], ["Ga", 0.5, 0.5, 0.3859], ["Ga", 0.6667, 0.8333, 0.3859], ["Ga", 0.5, 0.0, 0.3859], ["Ga", 0.6667, 0.3333, 0.3859], ["Ga", 0.8333, 0.6667, 0.3859], ["Ga", 0.8333, 0.1667, 0.3859], ["N", 0.1667, 0.6667, 0.372], ["N", 0.3333, 1.0, 0.372], ["N", 0.1667, 0.1667, 0.372], ["N", 0.3333, 0.5, 0.372], ["N", 0.5, 0.8333, 0.372], ["N", 0.5, 0.3333, 0.372], ["N", 0.6667, 0.6667, 0.372], ["N", 0.8333, 1.0, 0.372], ["N", 0.6667, 0.1667, 0.372], ["N", 0.8333, 0.5, 0.372], ["N", 0.0, 0.8333, 0.372], ["N", 1.0, 0.3333, 0.372], ["H", 0.3333, 1.0, 0.3497], ["H", 0.1667, 0.1667, 0.3497], ["H", 0.3333, 0.5, 0.3497], ["H", 0.5, 0.8333, 0.3497], ["H", 0.6667, 0.6667, 0.3497], ["H", 0.6667, 0.1667, 0.3497], ["H", 0.8333, 0.5, 0.3497], ["H", 0.0, 0.8333, 0.3497], ["H", 1.0, 0.3333, 0.3497], ["Ga", 0.0027, 0.494, 0.9973], ["Ga", 0.1654, 0.8266, 0.0013], ["Ga", 0.9948, 0.9835, 0.999], ["Ga", 0.1639, 0.3236, 0.9992], ["Ga", 0.3346, 0.6605, 0.0007], ["Ga", 0.3257, 0.1593, 0.0026], ["Ga", 0.491, 0.4937, 0.9993], ["Ga", 0.6685, 0.8216, 0.9989], ["Ga", 0.4999, 0.9897, 0.001], ["Ga", 0.6543, 0.3201, 0.9972], ["Ga", 0.8301, 0.6575, 0.0007], ["Ga", 0.8336, 0.1651, 0.9997], ["N", 0.1654, 0.6596, 0.0142], ["N", 0.3337, 0.9933, 0.0142], ["N", 0.1562, 0.1561, 0.0149], ["N", 0.326, 0.4904, 0.0142], ["N", 0.5029, 0.8257, 0.0148], ["N", 0.496, 0.3293, 0.0139], ["N", 0.6624, 0.6553, 0.0147], ["N", 0.8321, 0.994, 0.0124], ["N", 0.6638, 0.16, 0.014], ["N", 0.8298, 0.4867, 0.0113], ["N", 0.9981, 0.8229, 0.0152], ["N", 0.0014, 0.3296, 0.0136], ["Ga", 0.1661, 0.6652, 0.0566], ["Ga", 0.3337, 0.9989, 0.0569], ["Ga", 0.1644, 0.1656, 0.0569], ["Ga", 0.3323, 0.4985, 0.0567], ["Ga", 0.5009, 0.8325, 0.0568], ["Ga", 0.5007, 0.334, 0.0564], ["Ga", 0.6659, 0.6653, 0.0567], ["Ga", 0.8332, 0.9992, 0.0558], ["Ga", 0.6665, 0.1664, 0.0564], ["Ga", 0.833, 0.4975, 0.0553], ["Ga", 0.9998, 0.8325, 0.0571], ["Ga", 0.0008, 0.3335, 0.0562], ["N", 0.0, 0.5, 0.0707], ["N", 0.1667, 0.8333, 0.0707], ["N", 0.0, 0.0, 0.0707], ["N", 0.1667, 0.3333, 0.0707], ["N", 0.3333, 0.6667, 0.0707], ["N", 0.3333, 0.1667, 0.0707], ["N", 0.5, 0.5, 0.0707], ["N", 0.6667, 0.8333, 0.0707], ["N", 0.5, 0.0, 0.0707], ["N", 0.6667, 0.3333, 0.0707], ["N", 0.8333, 0.6667, 0.0707], ["N", 0.8333, 0.1667, 0.0707], ["Ga", 0.0, 0.5, 0.1135], ["Ga", 0.1667, 0.8333, 0.1135], ["Ga", 0.0, 0.0, 0.1135], ["Ga", 0.1667, 0.3333, 0.1135], ["Ga", 0.3333, 0.6667, 0.1135], ["Ga", 0.3333, 0.1667, 0.1135], ["Ga", 0.5, 0.5, 0.1135], ["Ga", 0.6667, 0.8333, 0.1135], ["Ga", 0.5, 0.0, 0.1135], ["Ga", 0.6667, 0.3333, 0.1135], ["Ga", 0.8333, 0.6667, 0.1135], ["Ga", 0.8333, 0.1667, 0.1135], ["N", 0.1667, 0.6667, 0.1274], ["N", 0.3333, 1.0, 0.1274], ["N", 0.1667, 0.1667, 0.1274], ["N", 0.3333, 0.5, 0.1274], ["N", 0.5, 0.8333, 0.1274], ["N", 0.5, 0.3333, 0.1274], ["N", 0.6667, 0.6667, 0.1274], ["N", 0.8333, 1.0, 0.1274], ["N", 0.6667, 0.1667, 0.1274], ["N", 0.8333, 0.5, 0.1274], ["N", 0.0, 0.8333, 0.1274], ["N", 1.0, 0.3333, 0.1274], ["Ga", 0.1667, 0.6667, 0.1702], ["Ga", 0.3333, 1.0, 0.1702], ["Ga", 0.1667, 0.1667, 0.1702], ["Ga", 0.3333, 0.5, 0.1702], ["Ga", 0.5, 0.8333, 0.1702], ["Ga", 0.5, 0.3333, 0.1702], ["Ga", 0.6667, 0.6667, 0.1702], ["Ga", 0.8333, 1.0, 0.1702], ["Ga", 0.6667, 0.1667, 0.1702], ["Ga", 0.8333, 0.5, 0.1702], ["Ga", 0.0, 0.8333, 0.1702], ["Ga", 1.0, 0.3333, 0.1702], ["N", 0.0, 0.5, 0.1842], ["N", 0.1667, 0.8333, 0.1842], ["N", 0.0, 0.0, 0.1842], ["N", 0.1667, 0.3333, 0.1842], ["N", 0.3333, 0.6667, 0.1842], ["N", 0.3333, 0.1667, 0.1842], ["N", 0.5, 0.5, 0.1842], ["N", 0.6667, 0.8333, 0.1842], ["N", 0.5, 0.0, 0.1842], ["N", 0.6667, 0.3333, 0.1842], ["N", 0.8333, 0.6667, 0.1842], ["N", 0.8333, 0.1667, 0.1842], ["Ga", 0.0, 0.5, 0.2269], ["Ga", 0.1667, 0.8333, 0.2269], ["Ga", 0.0, 0.0, 0.2269], ["Ga", 0.1667, 0.3333, 0.2269], ["Ga", 0.3333, 0.6667, 0.2269], ["Ga", 0.3333, 0.1667, 0.2269], ["Ga", 0.5, 0.5, 0.2269], ["Ga", 0.6667, 0.8333, 0.2269], ["Ga", 0.5, 0.0, 0.2269], ["Ga", 0.6667, 0.3333, 0.2269], ["Ga", 0.8333, 0.6667, 0.2269], ["Ga", 0.8333, 0.1667, 0.2269], ["N", 0.1667, 0.6667, 0.2409], ["N", 0.3333, 1.0, 0.2409], ["N", 0.1667, 0.1667, 0.2409], ["N", 0.3333, 0.5, 0.2409], ["N", 0.5, 0.8333, 0.2409], ["N", 0.5, 0.3333, 0.2409], ["N", 0.6667, 0.6667, 0.2409], ["N", 0.8333, 1.0, 0.2409], ["N", 0.6667, 0.1667, 0.2409], ["N", 0.8333, 0.5, 0.2409], ["N", 0.0, 0.8333, 0.2409], ["N", 1.0, 0.3333, 0.2409], ["H", 0.3333, 1.0, 0.2632], ["H", 0.1667, 0.1667, 0.2632], ["H", 0.3333, 0.5, 0.2632], ["H", 0.5, 0.8333, 0.2632], ["H", 0.6667, 0.6667, 0.2632], ["H", 0.6667, 0.1667, 0.2632], ["H", 0.8333, 0.5, 0.2632], ["H", 0.0, 0.8333, 0.2632], ["H", 1.0, 0.3333, 0.2632], ["N", 0.2707, 0.0344, 0.762], ["Si", 0.1266, 0.061, 0.8763], ["Si", 0.1309, 0.2757, 0.8922], ["N", 0.2802, 0.4507, 0.8978], ["Si", 0.9898, 0.7654, 0.8669], ["Si", 0.4143, 0.8681, 0.8353], ["Si", 0.2569, 0.445, 0.7464], ["N", 0.4666, 0.3729, 0.6932], ["N", 0.2733, 0.0542, 0.8645], ["N", 0.8022, 0.0328, 0.7604], ["N", 0.8357, 0.2099, 0.959], ["N", 0.2658, 0.7725, 0.9143], ["Si", 0.7791, 0.2461, 0.6988], ["N", 0.8559, 0.4897, 0.7565], ["N", 0.0034, 0.3099, 0.9052], ["N", 0.6924, 0.3879, 0.6531], ["Si", 0.8937, 0.9799, 0.6699], ["N", 0.3655, 0.7129, 0.8596], ["Si", 0.6588, 0.6348, 0.9459], ["N", 0.1137, 0.4343, 0.7602], ["N", 0.5228, 0.4816, 0.8638], ["Si", 0.9635, 0.4016, 0.8808], ["Si", 0.8466, 0.3419, 0.8209], ["Si", 0.1913, 0.7458, 0.7293], ["N", 0.8219, 0.2936, 0.8559], ["N", 0.6918, 0.0976, 0.6804], ["Si", 0.055, 0.5246, 0.6799], ["Si", 0.2265, 0.1293, 0.7388], ["Si", 0.5389, 0.4071, 0.894], ["Si", 0.898, 0.1312, 0.797], ["N", 0.2079, 0.8673, 0.6595], ["N", 0.0741, 0.5652, 0.7169], ["N", 0.1196, 0.1971, 0.8591], ["N", 0.8193, 0.8462, 0.7291], ["N", 0.0551, 0.4992, 0.955], ["N", 0.1319, 0.1358, 0.9095], ["Si", 0.3896, 0.9827, 0.7723], ["N", 0.484, 0.5116, 0.9575], ["N", 0.5044, 0.8274, 0.8087], ["Si", 0.5606, 0.3057, 0.6764], ["N", 0.8249, 0.9906, 0.819], ["N", 0.8431, 0.2631, 0.7338], ["Si", 0.9317, 0.6098, 0.7838], ["Si", 0.8086, 0.5527, 0.667], ["N", 0.1027, 0.4964, 0.859], ["N", 0.373, 0.5408, 0.7759], ["N", 0.2178, 0.6151, 0.8062], ["N", 0.678, 0.1393, 0.9088], ["N", 0.5942, 0.4997, 0.7471], ["Si", 0.8261, 0.5819, 0.8998], ["Si", 0.1042, 0.6162, 0.8327], ["N", 0.8201, 0.6202, 0.8624], ["N", 0.3629, 0.5425, 0.7138], ["Si", 0.9127, 0.7762, 0.711], ["Si", 0.0279, 0.2369, 0.6756], ["Si", 0.4326, 0.4087, 0.8323], ["N", 0.2941, 0.3119, 0.7401], ["Si", 0.1418, 0.927, 0.6867], ["Si", 0.3773, 0.7197, 0.7814], ["N", 0.4086, 0.3201, 0.9176], ["Si", 0.3246, 0.9143, 0.9382], ["N", 0.6812, 0.7459, 0.7836], ["Si", 0.8374, 0.928, 0.8547], ["Si", 0.7228, 0.1502, 0.7606], ["Si", 0.715, 0.2781, 0.8861], ["Si", 0.5649, 0.5708, 0.78], ["N", 0.9694, 0.8818, 0.6786], ["Si", 0.4486, 0.7361, 0.7166], ["N", 0.5134, 0.9709, 0.9577], ["N", 0.9383, 0.5148, 0.813], ["N", 0.404, 0.2023, 0.6544], ["N", 0.8471, 0.4365, 0.9004], ["Si", 0.2872, 0.0616, 0.8263], ["N", 0.5212, 0.7847, 0.7491], ["N", 0.2973, 0.1584, 0.9626], ["N", 0.0614, 0.0521, 0.7533], ["N", 0.8085, 0.5993, 0.7041], ["Si", 0.6316, 0.7047, 0.664], ["N", 0.0755, 0.2597, 0.8031], ["N", 0.0169, 0.9645, 0.9572], ["Si", 0.2053, 0.4525, 0.8011], ["N", 0.5587, 0.2657, 0.8808], ["N", 0.9485, 0.0979, 0.6998], ["N", 0.7495, 0.6551, 0.6519], ["N", 0.97, 0.5767, 0.6561], ["N", 0.9722, 0.7398, 0.9079], ["N", 0.5949, 0.2542, 0.9568], ["N", 0.5852, 0.5112, 0.8125], ["Si", 0.6733, 0.605, 0.8462], ["N", 0.6945, 0.7666, 0.8444], ["Si", 0.347, 0.4222, 0.9327], ["N", 0.0905, 0.8193, 0.717], ["N", 0.2292, 0.099, 0.7009], ["N", 0.8266, 0.6788, 0.9598], ["Si", 0.4211, 0.0897, 0.8826], ["N", 0.8018, 0.0128, 0.8792], ["N", 0.3679, 0.9722, 0.8127], ["N", 0.347, 0.6868, 0.9593], ["N", 0.4696, 0.9674, 0.869], ["N", 0.4632, 0.8872, 0.6505], ["N", 0.3818, 0.0619, 0.9191], ["N", 0.5539, 0.0802, 0.7605], ["Si", 0.6937, 0.84, 0.7536], ["Si", 0.9215, 0.0274, 0.7343], ["Si", 0.1432, 0.1268, 0.9462], ["N", 0.9579, 0.3422, 0.6798], ["N", 0.1616, 0.807, 0.9584], ["Si", 0.1636, 0.1956, 0.8232], ["N", 0.9804, 0.9144, 0.8648], ["N", 0.9675, 0.1205, 0.6453], ["N", 0.125, 0.0261, 0.8124], ["N", 0.2924, 0.7971, 0.7618], ["Si", 0.9827, 0.8016, 0.9435], ["N", 0.3028, 0.4536, 0.8326], ["N", 0.6485, 0.7871, 0.9573], ["Si", 0.6654, 0.1523, 0.9458], ["Si", 0.0983, 0.951, 0.7788], ["N", 0.1503, 0.2972, 0.9545], ["N", 0.3421, 0.2418, 0.8209], ["N", 0.3344, 0.7936, 0.7058], ["Si", 0.2779, 0.533, 0.8634], ["Si", 0.4359, 0.212, 0.9406], ["Si", 0.7297, 0.47, 0.7303], ["N", 0.5365, 0.8389, 0.9098], ["Si", 0.3225, 0.5148, 0.6735], ["Si", 0.6631, 0.9911, 0.8941], ["Si", 0.5144, 0.8109, 0.9469], ["Si", 0.1916, 0.6612, 0.9453], ["Si", 0.9999, 0.3282, 0.9429], ["N", 0.2139, 0.3306, 0.6689], ["N", 0.6693, 0.5482, 0.9139], ["Si", 0.4512, 0.4341, 0.7248], ["N", 0.2287, 0.5992, 0.6632], ["N", 0.8098, 0.225, 0.7943], ["N", 0.7253, 0.8828, 0.651], ["Si", 0.975, 0.4319, 0.7425], ["N", 0.6707, 0.3206, 0.7067], ["N", 0.1126, 0.7544, 0.8482], ["N", 0.9997, 0.7742, 0.7788], ["Si", 0.6127, 0.9336, 0.6708], ["Si", 0.6652, 0.8329, 0.8134], ["Si", 0.3941, 0.8074, 0.8898], ["N", 0.4706, 0.5759, 0.6517], ["Si", 0.31, 0.7972, 0.6691], ["Si", 0.3115, 0.2419, 0.6785], ["N", 0.5734, 0.7817, 0.691]]}, "definitions": "The barrier for holes is the channel's valence edge less the insulator's, and that for electrons is the insulator's conduction edge less the channel's. By our own rule, the glass's valence edge passes over one filled level for every 20 anions, which in oxides usually puts it 0.2 to 0.7 eV under the highest, and with nitrogen can put it further. Its conduction edge passes over up to as many empty levels that are spread over fewer than ten atoms.", "run_times": ["r²SCAN and HSE06 on the channel's crystal (4 atoms): 11 s on 16 vCPUs (Intel Xeon).", "melt, quench and vibrations of the glass with PET-MAD, 6 runs (133 atoms): 1,193 to 2,616 s each on 4 vCPUs (AMD EPYC, Intel Xeon).", "r²SCAN relaxation of the glass in the DFT code, 4 runs (133 atoms): 79 to 290 s each on 16 vCPUs (AMD EPYC, Intel Xeon).", "levels of the glass in the DFT code, once with HSE06 and twice with dielectric-dependent PBE0, 4 runs (133 atoms): 159 to 554 s each on 16 vCPUs (AMD EPYC).", "r²SCAN relaxation of the glass in the DFT code, with no result, 2 runs: 426 to 489 s each on 16 vCPUs (AMD EPYC, Intel Xeon).", "melt and quench of the insulator on the channel with PET-MAD, 10 runs (314 atoms): 800 to 1,929 s each on 16 vCPUs (AMD EPYC, Intel Xeon).", "r²SCAN relaxation of the stack in the DFT code, 10 runs (404 atoms): 319 to 2,938 s each on 16 vCPUs (AMD EPYC, Intel Xeon)."]}